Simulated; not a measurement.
{"formula": "BaAg2SiSe3S", "space_group": "P1", "property": "second-order optical susceptibility", "method": {"name": "r²SCAN perturbation theory to third order, for the electrons at low frequency with the ions held, on the structure from r²SCAN+rVV10", "program": "The DFT code, with our own scripts for the figures over directions", "known_error": "In our tests on CdTe, ZnGeP₂, GaAs and ZnO, whose gaps in r²SCAN are under 1.5 eV, the largest entries were 1.2, 1.2, 1.35 and 3.2 times those measured with infrared light (ZnO's by Zu et al., arXiv:2304.14532), and a smaller entry was far rougher."}, "notes": ["The response has local fields but no excitons, and keeps r²SCAN's own gap, which is about 0.9 eV on its k-mesh, though a mesh can miss the band edges.", "d is half of χ⁽²⁾, in Voigt's notation with x along a and y in the plane of a and b. Symmetry, and Kleinman's at low frequency, gives the entries that aren't listed, and all change sign in the inverted crystal.", "A powder's d is Kurtz and Perry's root mean square over orientations, which ignores phase matching. The largest d is a size, without its sign.", "The remaining notes are on the crystal's structure and ground state.", "r²SCAN+rVV10 puts Cu's and Ag's filled d levels too high, so such a compound's gap is typically 0.6 to 1.1 eV too narrow, and can close."], "values": {"powder_d_pm_per_V": 7.03, "largest_d_with_pump_and_harmonic_polarised_alike_pm_per_V": 12.1, "light_polarised_for_that_d": "at θ = 79° from z and φ = −4° from x", "d_pm_per_V": {"d11": 11.1, "d22": 7.31, "d23": -6.37, "d12": -3.27, "d31": 3.23, "d13": -2.58, "d33": 1.05, "d16": -0.99, "d32": 0.74, "d14": -0.03}, "refractive_indices_for_light_polarised": {"at θ = 85° from z and φ = −134° from x": 2.415, "at θ = 49° from z and φ = 132° from x": 2.544, "at θ = 42° from z and φ = −39° from x": 2.62}, "miller_ratio_pm_per_V": 0.045}, "structure": {"cell": {"a": 6.339, "b": 6.43, "c": 6.42, "alpha": 112.78, "beta": 114.26, "gamma": 101.07}, "sites": [["Ag", "1a", 0, 0, 0], ["Ag", "1a", 0.3669, 0.3692, 0.9712], ["Ba", "1a", 0.1791, 0.6934, 0.476], ["Si", "1a", 0.6983, 0.1868, 0.4789], ["Se", "1a", 0.3526, 0.8413, 0.1019], ["Se", "1a", 0.6511, 0.5294, 0.4799], ["Se", "1a", 0.7193, 0.2191, 0.8541], ["S", "1a", 0.0312, 0.1668, 0.4844]], "relaxed_in": "r²SCAN+rVV10", "starting_structure": "a calculated one from the Open Quantum Materials Database"}, "ground_state": {"method": "r²SCAN+rVV10", "program": "dft", "energy_above_hull_meV_per_atom": 8, "magnetic_order": "none"}, "notes_on_the_results": {"notes": ["Miller's ratio is the powder's d over the cube of the mean linear susceptibility. The run bounds its own numerical error at 0.02 pm/V in an entry of d."]}, "run_times": {"this_property": ["r²SCAN DFPT Raman tensors and χ⁽²⁾ with their ground state (8 atoms, 4×4×4 k-mesh, 7×7×7 k-mesh for the density and further k-points of its own for the field's response): 7.1 min on 16 vCPUs (AMD EPYC)."]}}